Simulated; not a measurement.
{"formula": "Ca3Zn2In9", "space_group": "Immm", "property": "plasma frequency and Fermi velocity", "method": {"name": "r²SCAN", "program": "The DFT code and BoltzTraP2 26.3.1", "known_error": "In our tests on 28 metals, its plasma frequencies missed the measured ones by 13% in the median and were mostly too high, most of all in the magnets Fe and FeSn, at 1.7 and 2.6 times the measured."}, "notes": ["BoltzTraP2 interpolated the bands from 5940 irreducible k-points. The sums over the Fermi surface are at 300 K, without spin–orbit coupling. The plasma frequency is Drude's, unscreened. All electrons are taken to have one mean free path λ, which isn't calculated. Correlations that make electrons heavier are left out."], "structure": {"cell": {"a": 4.696, "b": 10.998, "c": 13.518}, "sites": [["Ca", "2a", 0, 0, 0], ["Ca", "4i", 0, 0, 0.3063], ["Zn", "4h", 0, 0.1775, 0.5], ["In", "2d", 0.5, 0, 0.5], ["In", "8l", 0, 0.2867, 0.1458], ["In", "8l", 0, 0.3692, 0.3575]], "relaxed_in": "r²SCAN", "starting_structure": "a calculated one from the Alexandria database"}, "values": {"plasma_frequency_eV": 4.48, "rms_fermi_velocity_1e5_m_per_s": 7.54, "resistivity_times_mean_free_path_1e-16_ohm_m2": 19.5, "lowest_plasma_frequency_eV": 4.26, "highest_plasma_frequency_eV": 4.73, "resistivity_times_mean_free_path_along_best_axis_1e-16_ohm_m2": 17.7, "resistivity_times_mean_free_path_along_worst_axis_1e-16_ohm_m2": 22.5}, "ground_state": {"method": "r²SCAN", "program": "dft", "energy_above_hull_meV_per_atom": 55, "magnetic_order": "none"}, "notes_on_the_results": {"notes": ["The plasma frequency is 4.73 eV along a, 4.45 along b and 4.26 along c, with a root mean square of 4.48. On their own k-mesh, these sums have 0.34 states per eV and atom at the Fermi level.", "The resistivity times λ is 17.7 × 10⁻¹⁶ Ω m² along a, 19.0 along b and 22.5 along c, with a harmonic mean of 19.5."]}, "run_times": {"this_property": ["r²SCAN single point with band energies, 13 runs (14 atoms, 135 k-points): from 11 s (bands at 54 k-points) to 2.8 min (bands at 1,980 k-points) on 16 vCPUs, summing to 18 min.", "BoltzTraP2, band interpolation and Boltzmann transport, 5 runs (14 atoms, 6 bands): from 3 s (54 irreducible k-points) to 24 s (2,106 irreducible k-points) on 4 vCPUs (AMD EPYC), summing to 43 s.", "BoltzTraP2, band interpolation and Boltzmann transport (14 atoms, 6 bands, 5,940 irreducible k-points): 3.9 min on 32 vCPUs (AMD EPYC).", "Together these used 7.0 vCPU-hours."]}}